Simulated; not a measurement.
{"formula": "Co3RhSe8", "space_group": "C2/m", "property": "electric field gradients and quadrupole couplings", "method": {"name": "r²SCAN+rVV10", "program": "dft", "known_error": "In our tests on 74 crystals, 83 quadrupole couplings of various elements lay typically 10% from the measured ones, and within 25% four times in five, though small ones can be far off."}, "notes": ["The gradients are for atoms at rest. Vzz is the tensor's principal value of largest size. A coupling is the size of eQVzz/h, for the isotope's tabulated quadrupole moment Q (Stone, IAEA, INDC(NDS)-0833, 2021). A site's number counts its element's sites in the structure's order."], "caution": "Some of these results are doubtful; see the notes after them.", "values": {"sites": {"Co1": {"Vzz_1e21_V_per_m2": 2.17, "asymmetry": 0.13, "Vzz_axis": "at 49° to its shortest bond (to Se)", "isotope": "59Co", "quadrupole_coupling_size_MHz": 22.1, "highest_NQR_line_MHz": 4.72}, "Co2": {"Vzz_1e21_V_per_m2": 2.21, "asymmetry": 0.24, "Vzz_axis": "at 45° to its shortest bond (to Se)", "isotope": "59Co", "quadrupole_coupling_size_MHz": 22.5, "highest_NQR_line_MHz": 4.78}, "Rh": {"Vzz_1e21_V_per_m2": 0.91, "asymmetry": 0.51}, "Se1": {"Vzz_1e21_V_per_m2": 1.17, "asymmetry": 0.09}, "Se2": {"Vzz_1e21_V_per_m2": -3.38, "asymmetry": 0.24}, "Se3": {"Vzz_1e21_V_per_m2": 2.86, "asymmetry": 0.57}}}, "structure": {"cell": {"a": 10.276, "b": 7.004, "c": 7.948, "beta": 130.32}, "sites": [["Co", "2a", 0, 0, 0], ["Co", "4f", 0.25, 0.25, 0.5], ["Rh", "2b", 0, 0.5, 0], ["Se", "4i", 0.0468, 0, 0.3335], ["Se", "4i", 0.4514, 0, 0.6547], ["Se", "8j", 0.2114, 0.2411, 0.1727]], "relaxed_in": "r²SCAN+rVV10", "starting_structure": "a calculated one from the Alexandria database"}, "ground_state": {"method": "r²SCAN+rVV10", "program": "dft", "energy_above_hull_meV_per_atom": 68, "magnetic_order": "none"}, "notes_on_the_results": {"notes": ["By Löwdin's projections, Co1's d orbitals hold 7.83 electrons, and dxy + dx²−y² − (dxz + dyz)/2 − dz² is +0.06, with z along the axis of Vzz; Co2's d orbitals hold 7.83 electrons, and dxy + dx²−y² − (dxz + dyz)/2 − dz² is +0.07, with z along the axis of Vzz. These counts move charge from anions to cations, so they compare only between sites with like neighbours, and to about 0.03 electron. A positive imbalance makes Vzz more positive, but uneven p orbitals, which aren't counted, often outweigh it.", "At Rh, Se1, Se2 and Se3, a coarser mesh of k-points may change the gradient by up to a quarter, or by 0.04 × 10²¹ V/m² where it is small."]}, "run_times": {"this_property": ["r²SCAN+rVV10 single point with electric field gradients, 2 runs (12 atoms): 16 s (392 k-points) and 30 s (900 k-points) on 16 vCPUs (AMD EPYC).", "r²SCAN+rVV10 single point (12 atoms, 392 k-points): 49 s on 16 vCPUs (Intel Xeon).", "Together these used 25 vCPU-minutes."]}}